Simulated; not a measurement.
{"property": "formation energy and charge levels of a defect in a 2D semiconductor or insulator", "host": "monolayer MoSSe (Janus 2H)", "formula": "MoSSe", "defect": "S on a site of Se", "symbol": "S_Se", "series": ["Atoms on a site of Se, in monolayer MoSSe, with what is put in changing", "Monolayers with S on the site of an anion, with the host changing"], "method": "Plane-wave PAW DFT in our DFT code, on a free-standing monolayer that repeats only in its plane, with no symmetry and no vibrations. r²SCAN+rVV10 made 47 rough relaxations in a cell of 48 sites at one k-point, from different sites, remade bonds, random moves and net spins, and from the lowest neutral shapes among 120 relaxations in the learned potential PET-MAD and in another. r²SCAN+rVV10 relaxed the lowest few at each charge in the main cell of 108 sites at Γ, and HSE06, which has no dispersion here, relaxed the lowest few of those, and each charge's shape at the next. r²SCAN+rVV10 also tried HSE06's lowest. rev-vdW-DF2 relaxed only r²SCAN+rVV10's lowest, or failing that HSE06's. Each of these three functionals has its own lattice, which is held. Forces were brought under 0.025 eV/Å. The charges from −2 to +2 were tried. The screened hybrid is a single point on HSE06's structure. It is r²SCAN with a share of exact exchange that follows the sheet's calculated screening, from 6% at short range to 100% at long range. Spin–orbit coupling is only in the values that name it, which are single points with any moment along the normal. Each listed charge's lowest state in the main cell was tested by our DFT code's search for lower electronic states. A charged cell is corrected to a lone defect by our own form of the dielectric-slab correction (after Komsa and others, Phys. Rev. X 4, 031044), with r²SCAN+rVV10's static polarisabilities and the far atoms' potentials. The large cell has 243 sites. VASP 6.6.1 repeated r²SCAN+rVV10's structures as single points.", "lab_check_and_known_error": "This kind missed its lab check for levels, sites and ionisation energies, and passed it for the type of doping. The levels were measured by tunnelling in Mo and W dichalcogenides on substrates, while these sheets are free, and are themselves uncertain by 0.1 to 0.35 eV. With spin–orbit shifts added, HSE06's one-electron levels missed 21 measured depths by 0.30 eV on average (14% of the gap, against a mark of 10%), mostly by being shallower, and ordered 87% of clearly different pairs rightly. Its charge transition levels missed 12 by 0.29 eV (15%), the screened hybrid's by 0.27 (14%), and both ordered only 55% rightly. HSE06 had the measured type of doping in 24 of 26 cases, and the site, shape or spin in 10 of 14, some of them measured on thicker crystals, and two hosts' ionisation energies missed by 3% on average. Before doubtful measurements were set aside those were 25 of 29, 10 of 15 and, for three hosts, 6%. No formation energy was checked against a measurement. In r²SCAN+rVV10, and mostly in Mo and W dichalcogenides, a cell about twice as large moved formation energies and levels by 0.02 eV on average (under 1% of the mean energy or gap), though a shallow carrier's can move by 0.2. In that functional VASP repeated 49 formation energies to 0.02 eV on average (0.7% of their mean size), and 99 levels to under 0.01 eV (0.3% of the gap). In 59 cases from across this kind, a search with three times the starts found an HSE06 state that was over 0.1 eV lower (4% of a typical gap) at 10 of 195 charges, by up to 0.85 eV, though at none in a Mo or W dichalcogenide.", "definitions": "A defect counts as named while its guests stay near their sites and no other atom leaves its own by most of a bond. Other defects of the same atoms, such as swaps, weren't searched in full. Charge transition levels are thermodynamic, between the lowest shapes and spins found at each charge, and include the weakly screened energy of charging a sheet in vacuum. Of the band gaps, only the screened hybrid's and G₀W₀'s have that energy too, so a level just beyond another method's edge (a negative depth) can be inside a free sheet's gap. The screened hybrid's depths can be a few tenths of an eV too large, as its gap is mostly wider than G₀W₀'s and lacks spin–orbit coupling. A substrate or a dielectric would narrow the gap, and make donors and acceptors shallower. A carrier spreads over the cell if its mean weight on the outer half of the atoms is over 60% of that on all. A charge that is only such a carrier isn't counted, and a method that doesn't hold a charge has no value for its levels. A defect that is positive at mid-gap acts as a donor, and one that is negative as an acceptor, while a neutral one may still be a deep trap. There two charges are given where a level lies within 0.1 eV, and a neutral defect's spread carrier counts as given up. The screening length is 2π times the in-plane polarisability. One-electron levels are Kohn–Sham eigenvalues above that method's valence band, aligned by the far atoms with no charge correction. They're among the ten bands on either side of the last filled one, less those that spread over the cell. Without spin or spin–orbit coupling each holds two electrons. HSE06's solid reservoirs have r²SCAN+rVV10's cells, which are scaled to its own minimum unless they hold layers, chains or molecules. In a limit that is rich in one of the host's elements, the monolayer sets the other's, and no further compound is considered. A method in which the monolayer is unstable against its elements has no such limits. Heights count from the bent sheet, and nearest atoms are in Å from the defect's middle, with z along the normal. Moments are Hirshfeld's. A small v is a vacancy.", "notes": ["At the charge +2, r²SCAN+rVV10 didn't hold a further hole at the defect.", "At the charge +1, r²SCAN+rVV10 didn't hold a further hole at the defect.", "At the charge -1, HSE06 didn't hold a further electron at the defect.", "At the charge -2, r²SCAN+rVV10 didn't hold a further electron at the defect."], "host_values": {"vacuum": "Energies count from the mean of the two faces' vacuum levels. In HSE06 that of the S face, at positive z, lies 0.78 eV above the Se face's.", "lattice_constants_Å": {"HSE06": [3.215], "r²SCAN+rVV10": [3.237], "rev-vdW-DF2": [3.236]}, "bonds_in_HSE06_Å": {"Mo–S": [2.4], "Mo–Se": [2.5]}, "band_gap_eV": {"HSE06": 2.1, "screened hybrid": 2.59, "r²SCAN+rVV10": 1.67, "rev-vdW-DF2": 1.61, "r²SCAN+rVV10 with spin–orbit coupling": 1.6, "G₀W₀ from r²SCAN, on HSE06's structure": 2.33}, "valence_band_from_the_vacuum_eV": {"HSE06": -6.07, "screened hybrid": -6.33, "r²SCAN+rVV10": -5.88, "rev-vdW-DF2": -5.86, "r²SCAN+rVV10 with spin–orbit coupling": -5.82}, "static_screening_length_in_r²SCAN+rVV10_Å": 46.3, "formation_energy_eV_per_formula_unit": {"HSE06": -2.58, "r²SCAN+rVV10": -2.38, "rev-vdW-DF2": -2.23}}, "formation_energy_when_neutral_eV": {"from α-S and solid Se (P3_121)": {"HSE06": -0.37, "r²SCAN+rVV10": -0.42, "rev-vdW-DF2": -0.47, "r²SCAN+rVV10 in the large cell": -0.42, "r²SCAN+rVV10 in VASP": -0.43}}, "charge_with_the_Fermi_level_at_mid_gap": {"HSE06": "0", "screened hybrid": "0", "r²SCAN+rVV10": "0", "rev-vdW-DF2": "0"}, "charges_stable_within_the_gap": {"HSE06": [0], "screened hybrid": [0]}, "charge_transition_levels": [], "agreement_of_the_methods": "HSE06, r²SCAN+rVV10 and rev-vdW-DF2 agree on the sign of the formation energy from the elements, and span 0.10 eV, or 21% of the largest. HSE06, screened hybrid, r²SCAN+rVV10 and rev-vdW-DF2 agree on its charge at mid-gap.", "states": [{"charge": 0, "method": "HSE06", "net_spin_μB": 0, "structure": "One S lies 0.18 Å inwards from a site of Se, with 3 Mo at 2.38 Å.", "Bader_charges_e": ["S -0.71"], "one_electron_levels_in_the_gap_eV": {"HSE06": [], "r²SCAN+rVV10 with spin–orbit coupling": []}, "nearest_atoms": ["S 0.00 0.00 -1.40", "Mo 0.00 -1.83 0.12", "Mo -1.59 0.92 0.12", "Mo 1.59 0.92 0.12", "S 0.00 0.00 1.67", "Se 1.60 -2.76 -1.58", "Se 3.19 0.00 -1.58", "Se 1.60 2.76 -1.58", "Se -3.19 0.00 -1.58", "Se -1.59 -2.76 -1.58", "Se -1.60 2.76 -1.58"]}], "run_times": ["r²SCAN+rVV10 single point in our DFT code (48 atoms): 18 s on 4 vCPUs (AMD EPYC).", "r²SCAN+rVV10 rough relaxations of the search, up to eight in turn, in our DFT code, 14 runs (48 atoms): 32 to 1,118 s each on 4 vCPUs (AMD EPYC, Intel Xeon).", "relaxations with a learned potential, and not DFT (48 atoms): 6 s on one shared H100.", "relaxations with the learned potential PET-MAD, and not DFT (48 atoms): 115 s on 16 vCPUs (AMD EPYC).", "r²SCAN+rVV10 single point in our DFT code, 3 runs (108 atoms): 32 to 111 s each on 16 vCPUs (AMD EPYC, Intel Xeon).", "r²SCAN+rVV10 relaxation in our DFT code, 7 runs (108 atoms): 103 to 214 s each on 16 vCPUs (AMD EPYC, Intel Xeon).", "HSE06 single point in our DFT code (108 atoms): 18 s on one H200.", "HSE06 relaxation in our DFT code (108 atoms): 12 s on one H200.", "HSE06 relaxation in our DFT code (108 atoms): 26 s on one H100.", "HSE06 search for a lower electronic state in our DFT code (108 atoms): 38 s on one H200.", "r²SCAN+rVV10 search for a lower electronic state in our DFT code (108 atoms): 453 s on 16 vCPUs (Intel Xeon).", "screened hybrid single point in our DFT code (108 atoms): 24 s on one H200.", "screened hybrid single point with a search for a lower electronic state in our DFT code (108 atoms): 36 s on one H200.", "rev-vdW-DF2 single point in our DFT code (108 atoms): 30 s on 16 vCPUs (AMD EPYC).", "rev-vdW-DF2 relaxation with a search for a lower electronic state in our DFT code (108 atoms): 42 s on 16 vCPUs (AMD EPYC).", "r²SCAN+rVV10 spin–orbit single point in our DFT code (108 atoms): 14 s on one H200.", "r²SCAN+rVV10 spin–orbit single point with a search for a lower electronic state in our DFT code (108 atoms): 16 s on one H200.", "r²SCAN+rVV10 single point in our DFT code (243 atoms): 13 s on one H200.", "r²SCAN+rVV10 relaxation in our DFT code (243 atoms): 12 s on one H200."]}